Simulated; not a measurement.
{"series": "The cleavage of C11b MoSi2", "what_changes": "the plane", "about": "These values are gathered from the members' own records, and the series may have further members that aren't given here. A pair of members is compared in the methods that have both. The methods disagree on it if two put it in opposite orders, each by more than any stated margin, and it's otherwise too close to tell if one is within that margin. Signs are counted likewise. A percentage is null where the mean size is within the margin. Agreement between methods doesn't show that they're right.", "quantities": [{"quantity": "the lowest relaxed work of separation, in J/m²", "methods_and_checks": ["The work of separation is the energy to part the crystal at a cut, per unit area, and so is the sum of the two new faces' energies. The rigid one moves the two sides apart with no atom relaxed, and the traction is its slope with the opening. r²SCAN relaxed a member in VASP 6.6.1 (a patched build), and any other functional is a single point on its structures, strained to its own lattice but for HSE06 and r²SCAN+rVV10. The main method missed its check against published measurements, most of them taken from abstracts or at second hand: Griffith's toughness was off by 64% (1.3 MPa√m) at the median of 12 measured planes of metallic crystals, and too low in 9, as plastic flow adds to the real one, and the order was right in 60% of the pairs whose measurements differ by over 30%. The plane of lowest toughness was one that is seen to cleave most readily in 36 of 47 crystals."], "members": [{"member": "(0 0 1)", "r2SCAN": 4.92, "PBEsol": 5.27, "RPBE": 4.34, "r2SCAN+rVV10": 5.47}, {"member": "(1 0 1)", "r2SCAN": 4.66, "PBEsol": 5.01, "RPBE": 4.07, "r2SCAN+rVV10": 5.22}, {"member": "(1 1 0)", "r2SCAN": 4.59, "PBEsol": 4.88, "RPBE": 4.03, "r2SCAN+rVV10": 5.16}, {"member": "(1 0 3)", "note": "From either of two starts, a single point for PBEsol's value kept under half the moments of the state that it repeats, so it may be another magnetic state's. From either of two starts, a single point for RPBE's value kept under half the moments of the state that it repeats, so it may be another magnetic state's. r²SCAN gave the host's atoms at the faces moments of up to 0.26 μB, though the crystal isn't a magnet. It tends to overstate metals' magnetism.", "r2SCAN": 4.84, "PBEsol": 5.11, "RPBE": 4.2, "r2SCAN+rVV10": 5.4}, {"member": "(1 1 2)", "r2SCAN": 5.08, "PBEsol": 5.55, "RPBE": 4.47, "r2SCAN+rVV10": 5.66}, {"member": "(1 0 0)", "r2SCAN": 5.34, "PBEsol": 5.67, "RPBE": 4.66, "r2SCAN+rVV10": 5.92}, {"member": "(1 1 1)", "note": "No wider cell was searched.", "r2SCAN": 4.95, "PBEsol": 5.35, "RPBE": 4.34, "r2SCAN+rVV10": 5.54}], "agreement": {"margin": 0.03, "all methods": {"on_each_member's_sign": {"agree": 7, "disagree": 0}, "on_each_pair's_order": {"agree": 20, "disagree": 0, "too_close_to_tell": 1}}, "PBEsol against r2SCAN": {"on_each_member's_sign": {"agree": 7, "disagree": 0}, "on_each_pair's_order": {"agree": 20, "disagree": 0, "too_close_to_tell": 1}, "mean_difference": 0.351, "mean_absolute_difference_as_percent_of_the_mean_size": 7.2, "mean_absolute_difference_in_changes_between_members_as_percent_of_their_mean_size": 26.2}, "RPBE against r2SCAN": {"on_each_member's_sign": {"agree": 7, "disagree": 0}, "on_each_pair's_order": {"agree": 20, "disagree": 0, "too_close_to_tell": 1}, "mean_difference": -0.61, "mean_absolute_difference_as_percent_of_the_mean_size": 12.4, "mean_absolute_difference_in_changes_between_members_as_percent_of_their_mean_size": 15.6}, "r2SCAN+rVV10 against r2SCAN": {"on_each_member's_sign": {"agree": 7, "disagree": 0}, "on_each_pair's_order": {"agree": 20, "disagree": 0, "too_close_to_tell": 1}, "mean_difference": 0.57, "mean_absolute_difference_as_percent_of_the_mean_size": 11.6, "mean_absolute_difference_in_changes_between_members_as_percent_of_their_mean_size": 5.6}}}, {"quantity": "the rigid work of separation, in J/m²", "methods_and_checks": ["The work of separation is the energy to part the crystal at a cut, per unit area, and so is the sum of the two new faces' energies. The rigid one moves the two sides apart with no atom relaxed, and the traction is its slope with the opening. r²SCAN relaxed a member in VASP 6.6.1 (a patched build), and any other functional is a single point on its structures, strained to its own lattice but for HSE06 and r²SCAN+rVV10. The main method missed its check against published measurements, most of them taken from abstracts or at second hand: Griffith's toughness was off by 64% (1.3 MPa√m) at the median of 12 measured planes of metallic crystals, and too low in 9, as plastic flow adds to the real one, and the order was right in 60% of the pairs whose measurements differ by over 30%. The plane of lowest toughness was one that is seen to cleave most readily in 36 of 47 crystals."], "members": [{"member": "(0 0 1)", "r2SCAN": 5.03, "PBEsol": 5.36, "RPBE": 4.42, "r2SCAN+rVV10": 5.58}, {"member": "(1 0 1)", "r2SCAN": 5.0, "PBEsol": 5.31, "RPBE": 4.36, "r2SCAN+rVV10": 5.56}, {"member": "(1 1 0)", "r2SCAN": 4.74, "PBEsol": 5.03, "RPBE": 4.18, "r2SCAN+rVV10": 5.31}, {"member": "(1 0 3)", "note": "From either of two starts, a single point for PBEsol's value kept under half the moments of the state that it repeats, so it may be another magnetic state's. From either of two starts, a single point for RPBE's value kept under half the moments of the state that it repeats, so it may be another magnetic state's. r²SCAN gave the host's atoms at the faces moments of up to 0.26 μB, though the crystal isn't a magnet. It tends to overstate metals' magnetism.", "r2SCAN": 5.08, "PBEsol": 5.33, "RPBE": 4.41, "r2SCAN+rVV10": 5.64}, {"member": "(1 1 2)", "r2SCAN": 5.64, "PBEsol": 6.02, "RPBE": 4.96, "r2SCAN+rVV10": 6.22}, {"member": "(1 0 0)", "r2SCAN": 5.94, "PBEsol": 6.18, "RPBE": 5.19, "r2SCAN+rVV10": 6.5}, {"member": "(1 1 1)", "note": "No wider cell was searched.", "r2SCAN": 5.31, "PBEsol": 5.66, "RPBE": 4.66, "r2SCAN+rVV10": 5.9}], "agreement": {"margin": 0.03, "all methods": {"on_each_member's_sign": {"agree": 7, "disagree": 0}, "on_each_pair's_order": {"agree": 18, "disagree": 0, "too_close_to_tell": 3}}, "PBEsol against r2SCAN": {"on_each_member's_sign": {"agree": 7, "disagree": 0}, "on_each_pair's_order": {"agree": 18, "disagree": 0, "too_close_to_tell": 3}, "mean_difference": 0.307, "mean_absolute_difference_as_percent_of_the_mean_size": 5.9, "mean_absolute_difference_in_changes_between_members_as_percent_of_their_mean_size": 12.8}, "RPBE against r2SCAN": {"on_each_member's_sign": {"agree": 7, "disagree": 0}, "on_each_pair's_order": {"agree": 19, "disagree": 0, "too_close_to_tell": 2}, "mean_difference": -0.651, "mean_absolute_difference_as_percent_of_the_mean_size": 12.4, "mean_absolute_difference_in_changes_between_members_as_percent_of_their_mean_size": 14.3}, "r2SCAN+rVV10 against r2SCAN": {"on_each_member's_sign": {"agree": 7, "disagree": 0}, "on_each_pair's_order": {"agree": 20, "disagree": 0, "too_close_to_tell": 1}, "mean_difference": 0.567, "mean_absolute_difference_as_percent_of_the_mean_size": 10.8, "mean_absolute_difference_in_changes_between_members_as_percent_of_their_mean_size": 3.3}}}, {"quantity": "the peak of the rigid traction, in GPa", "methods_and_checks": ["The work of separation is the energy to part the crystal at a cut, per unit area, and so is the sum of the two new faces' energies. The rigid one moves the two sides apart with no atom relaxed, and the traction is its slope with the opening. r²SCAN relaxed a member in VASP 6.6.1 (a patched build), and any other functional is a single point on its structures, strained to its own lattice but for HSE06 and r²SCAN+rVV10. The main method missed its check against published measurements, most of them taken from abstracts or at second hand: Griffith's toughness was off by 64% (1.3 MPa√m) at the median of 12 measured planes of metallic crystals, and too low in 9, as plastic flow adds to the real one, and the order was right in 60% of the pairs whose measurements differ by over 30%. The plane of lowest toughness was one that is seen to cleave most readily in 36 of 47 crystals."], "members": [{"member": "(0 0 1)", "r2SCAN": 35.5, "PBEsol": 36.1, "RPBE": 32.4, "r2SCAN+rVV10": 36.5}, {"member": "(1 0 1)", "r2SCAN": 39.3, "PBEsol": 39.3, "RPBE": 35.2, "r2SCAN+rVV10": 40.3}, {"member": "(1 1 0)", "r2SCAN": 35.8, "PBEsol": 37.4, "RPBE": 33.0, "r2SCAN+rVV10": 37.0}, {"member": "(1 0 3)", "note": "From either of two starts, a single point for PBEsol's value kept under half the moments of the state that it repeats, so it may be another magnetic state's. From either of two starts, a single point for RPBE's value kept under half the moments of the state that it repeats, so it may be another magnetic state's. r²SCAN gave the host's atoms at the faces moments of up to 0.26 μB, though the crystal isn't a magnet. It tends to overstate metals' magnetism.", "r2SCAN": 44.0, "PBEsol": 44.2, "RPBE": 39.3, "r2SCAN+rVV10": 45.1}, {"member": "(1 1 2)", "r2SCAN": 42.6, "PBEsol": 44.1, "RPBE": 39.0, "r2SCAN+rVV10": 43.7}, {"member": "(1 0 0)", "r2SCAN": 42.8, "PBEsol": 43.2, "RPBE": 38.6, "r2SCAN+rVV10": 43.8}, {"member": "(1 1 1)", "note": "No wider cell was searched.", "r2SCAN": 38.3, "PBEsol": 39.9, "RPBE": 35.2, "r2SCAN+rVV10": 39.5}], "agreement": {"margin": 0.3, "all methods": {"on_each_member's_sign": {"agree": 7, "disagree": 0}, "on_each_pair's_order": {"agree": 17, "disagree": 1, "too_close_to_tell": 3}}, "PBEsol against r2SCAN": {"on_each_member's_sign": {"agree": 7, "disagree": 0}, "on_each_pair's_order": {"agree": 17, "disagree": 1, "too_close_to_tell": 3}, "mean_difference": 0.843, "mean_absolute_difference_as_percent_of_the_mean_size": 2.1, "mean_absolute_difference_in_changes_between_members_as_percent_of_their_mean_size": 19.9}, "RPBE against r2SCAN": {"on_each_member's_sign": {"agree": 7, "disagree": 0}, "on_each_pair's_order": {"agree": 17, "disagree": 0, "too_close_to_tell": 4}, "mean_difference": -3.66, "mean_absolute_difference_as_percent_of_the_mean_size": 9.2, "mean_absolute_difference_in_changes_between_members_as_percent_of_their_mean_size": 20.3}, "r2SCAN+rVV10 against r2SCAN": {"on_each_member's_sign": {"agree": 7, "disagree": 0}, "on_each_pair's_order": {"agree": 19, "disagree": 0, "too_close_to_tell": 2}, "mean_difference": 1.09, "mean_absolute_difference_as_percent_of_the_mean_size": 2.7, "mean_absolute_difference_in_changes_between_members_as_percent_of_their_mean_size": 2.5}}}, {"quantity": "Griffith's toughness at its least, in MPa√m", "methods_and_checks": ["The work of separation is the energy to part the crystal at a cut, per unit area, and so is the sum of the two new faces' energies. The rigid one moves the two sides apart with no atom relaxed, and the traction is its slope with the opening. r²SCAN relaxed a member in VASP 6.6.1 (a patched build), and any other functional is a single point on its structures, strained to its own lattice but for HSE06 and r²SCAN+rVV10. The main method missed its check against published measurements, most of them taken from abstracts or at second hand: Griffith's toughness was off by 64% (1.3 MPa√m) at the median of 12 measured planes of metallic crystals, and too low in 9, as plastic flow adds to the real one, and the order was right in 60% of the pairs whose measurements differ by over 30%. The plane of lowest toughness was one that is seen to cleave most readily in 36 of 47 crystals."], "members": [{"member": "(0 0 1)", "r2SCAN": 1.57}, {"member": "(1 0 1)", "r2SCAN": 1.44}, {"member": "(1 1 0)", "r2SCAN": 1.4}, {"member": "(1 0 3)", "note": "From either of two starts, a single point for PBEsol's value kept under half the moments of the state that it repeats, so it may be another magnetic state's. From either of two starts, a single point for RPBE's value kept under half the moments of the state that it repeats, so it may be another magnetic state's. r²SCAN gave the host's atoms at the faces moments of up to 0.26 μB, though the crystal isn't a magnet. It tends to overstate metals' magnetism.", "r2SCAN": 1.52}, {"member": "(1 1 2)", "r2SCAN": 1.51}, {"member": "(1 0 0)", "r2SCAN": 1.51}, {"member": "(1 1 1)", "note": "No wider cell was searched.", "r2SCAN": 1.46}]}]}